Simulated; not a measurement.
{"formula": "BaCu5P3", "space_group": "Cmcm", "property": "plasma frequency and Fermi velocity", "method": {"name": "r²SCAN", "program": "The DFT code and BoltzTraP2 26.3.1", "known_error": "In our tests on 28 metals, its plasma frequencies missed the measured ones by 13% in the median and were mostly too high, most of all in the magnets Fe and FeSn, at 1.7 and 2.6 times the measured."}, "notes": ["BoltzTraP2 interpolated the bands from 949 irreducible k-points. The sums over the Fermi surface are at 300 K, without spin–orbit coupling. The plasma frequency is Drude's, unscreened. All electrons are taken to have one mean free path λ, which isn't calculated. Correlations that make electrons heavier are left out."], "structure": {"cell": {"a": 3.86, "b": 12.181, "c": 11.973}, "sites": [["Ba", "4c", 0, 0.166, 0.25], ["Cu", "4a", 0, 0, 0], ["Cu", "8f", 0, 0.1902, 0.5649], ["Cu", "8f", 0, 0.4464, 0.146], ["P", "4c", 0, 0.8858, 0.25], ["P", "8f", 0, 0.3792, 0.5399]], "relaxed_in": "r²SCAN", "starting_structure": "a calculated one from the Alexandria database"}, "values": {"plasma_frequency_eV": 3.35, "rms_fermi_velocity_1e5_m_per_s": 4.31, "resistivity_times_mean_free_path_1e-16_ohm_m2": 20.2, "lowest_plasma_frequency_eV": 2.14, "highest_plasma_frequency_eV": 4.24, "resistivity_times_mean_free_path_along_best_axis_1e-16_ohm_m2": 12.8, "resistivity_times_mean_free_path_along_worst_axis_1e-16_ohm_m2": 42.8}, "ground_state": {"method": "r²SCAN", "program": "dft", "energy_above_hull_meV_per_atom": 17, "magnetic_order": "none"}, "notes_on_the_results": {"notes": ["The plasma frequency is 4.24 eV along a, 3.35 along b and 2.14 along c, with a root mean square of 3.35. On their own k-mesh, these sums have 0.36 states per eV and atom at the Fermi level.", "The resistivity times λ is 12.8 × 10⁻¹⁶ Ω m² along a, 21.1 along b and 42.8 along c, with a harmonic mean of 20.2."]}, "run_times": {"this_property": ["r²SCAN single point with band energies, 8 runs (18 atoms, 180 k-points): from 16 s (bands at 66 k-points) to 54 s (bands at 320 k-points) on 16 vCPUs (AMD EPYC), summing to 5.2 min.", "BoltzTraP2, band interpolation and Boltzmann transport, 4 runs (18 atoms, 8 bands): from 4 s (147 irreducible k-points) to 10 s (949 irreducible k-points) on 4 vCPUs (AMD EPYC), summing to 26 s.", "Together these used 85 vCPU-minutes."]}}